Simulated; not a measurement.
{"formula": "Li2WO3(TeO3)", "space_group": "P2_1/c", "property": "the band gap in LAK, TASK, mTASK or HLE17, semilocal stand-ins for a hybrid", "method": {"name": "a meta-GGA made for gaps, starting from the crystal as relaxed in r²SCAN", "program": "VASP 6.6.1", "settings": {"functional": "LAK"}, "run_in": "LAK", "in_general": "Each meta-GGA is self-consistent on the ground state's structure and magnetic order, without spin–orbit coupling. Against measured gaps, our mean signed errors for s–p semiconductors and for insulators over 4.5 eV were: TASK +0.1 and −0.5 eV, mTASK +0.4 and +0.5, LAK −0.2 and −2.4, HLE17 −0.3 and −1.7, and r²SCAN −0.6 and −2.5. All were low for oxides with empty d shells, and TASK averaged −0.7 in oxides and fluorides. VASP gives the levels, and our own scripts find the band edges. Any check in GPAW calls Libxc through a wrapper of our own for LAK and HLE17, and makes some of its PAW files afresh."}, "values": {"band_gap_in_LAK_in_eV": 4.15, "excess_of_the_least_direct_gap_over_the_band_gap_in_LAK_in_eV": 0.05}, "structure": {"cell": {"a": 5.39, "b": 12.977, "c": 8.507, "beta": 124.83}, "sites": [["Li", "4e", 0.0423, 0.0674, 0.2391], ["Li", "4e", 0.262, 0.1449, 0.0192], ["W", "4e", 0.4756, 0.0926, 0.7567], ["Te", "4e", 0.1805, 0.7041, 0.932], ["O", "4e", 0.1582, 0.0564, 0.7629], ["O", "4e", 0.1928, 0.6924, 0.7092], ["O", "4e", 0.2214, 0.2486, 0.6917], ["O", "4e", 0.3058, 0.0211, 0.1622], ["O", "4e", 0.314, 0.0928, 0.5087], ["O", "4e", 0.3299, 0.6569, 0.4678]], "relaxed_in": "r²SCAN", "starting_structure": "a measured one from the Crystallography Open Database"}, "notes_on_the_results": {"notes": ["Band gap in LAK, by VASP, on the structure that r²SCAN gave: 4.15 eV, indirect, from Γ to a point near k = (0.02, 0.06, −0.41). The least direct gap is 4.20 eV, at Γ. Here k is in the reciprocal axes of the conventional cell.", "Band gap in r²SCAN itself, by our DFT code in the ground state: 4.02 eV, indirect, from Γ to a point near k = (0.02, 0.06, −0.41)."]}, "run_times": {"this_calculation": ["VASP, LAK ground state and band-edge search (40 atoms, 20 k-points): 32 min on 16 vCPUs (AMD EPYC)."]}}